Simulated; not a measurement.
{"formula": "NaCeOsH6", "space_group": "F-43m", "property": "electric field gradients and quadrupole couplings", "method": {"name": "r²SCAN", "program": "dft", "known_error": "In our tests on 74 crystals, none a known magnet or with a U, 83 quadrupole couplings lay typically 10% from the measured ones, but small ones can be far off, and in four salts with nearly degenerate d orbitals Fe's Mössbauer splittings were mostly 1.6 to 3 times too large."}, "notes": ["The gradients are for atoms at rest. Vzz is the tensor's principal value of largest size. A coupling is the size of eQVzz/h, for the isotope's tabulated quadrupole moment Q (Stone, IAEA, INDC(NDS)-0833, 2021).", "Spin–orbit coupling is left out, which can move the gradients at and beside Ce and Os. In our tests it moved some heavy elements' by next to nothing, and Bi's in Bi₂Se₃ by over half.", "The gradients are those of the magnetic state, whose order, uneven filling of the orbitals or slight distortion can give a site a gradient or an asymmetry that the structure's symmetry forbids. Where it makes a site's atoms differ, the largest is given. An NQR line leaves out the hyperfine field of that order, which would split it.", "Our tests had no ²H.", "The remaining notes are on the crystal's structure and ground state.", "r²SCAN leaves the 4f electron of trivalent Ce at the Fermi level, which can make an insulator a metal. A partly filled 4f shell has several states in r²SCAN, and a calculation can end in one that is up to 0.1 eV per atom above the lowest.", "r²SCAN can choose the wrong magnetic order, or give one to a crystal that really has none."], "caution": "The crystal's structure or ground state is in some doubt; see the notes after the results.", "structure": {"cell": {"a": 7.258}, "sites": [["Na", "4a", 0, 0, 0], ["Ce", "4b", 0.5, 0.5, 0.5], ["Os", "4c", 0.25, 0.25, 0.25], ["H", "24g", 0.0138, 0.25, 0.25]], "relaxed_in": "r²SCAN", "starting_structure": "a calculated one, made by putting other elements into a structure from the Materials Project or the Crystallography Open Database and relaxing it with the learned potential PET-OMat"}, "values": {"sites": {"Na": {"Vzz_1e21_V_per_m2": 0.0}, "Ce": {"Vzz_1e21_V_per_m2": 0.0}, "Os": {"Vzz_1e21_V_per_m2": 0.0}, "H": {"Vzz_1e21_V_per_m2": 1.01, "asymmetry": 0.27, "Vzz_axis": "along ⟨100⟩ (towards a neighbouring Os)", "isotope": "2H", "quadrupole_coupling_size_MHz": 0.07, "highest_NQR_line_MHz": 0.057}}}, "ground_state": {"method": "r²SCAN", "program": "dft", "energy_above_hull_meV_per_atom": 0, "magnetic_order": "ferromagnetic", "kind_of_order_is_decided_in_this_method": false}, "notes_on_the_results": {"notes": ["The remaining notes are on the crystal's structure and ground state.", "The magnetic order is undecided, since the lowest states are too close to rank with confidence.", "The gap depends on the order: in r²SCAN and on the same k-points, another state, with opposed spins and no net moment, has a gap that is 0.05 eV wider.", "Beside the open 4f shell of trivalent Ce, the gap in r²SCAN usually opens at the 4f levels, and one of this size was typically a third of HSE06's in our tests."]}, "run_times": {"this_property": ["r²SCAN single point with electric field gradients (9 atoms, 8×8×8 k-mesh, spin-polarised): 39 s on 4 vCPUs (Intel Xeon)."]}}